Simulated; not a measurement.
{"formula": "Mg4In5", "space_group": "I4/mmm", "property": "plasma frequency and Fermi velocity", "method": {"name": "r²SCAN", "program": "The DFT code and BoltzTraP2 26.3.1", "known_error": "In our tests on 28 metals, its plasma frequencies missed the measured ones by 13% in the median and were mostly too high, most of all in the magnets Fe and FeSn, at 1.7 and 2.6 times the measured."}, "notes": ["BoltzTraP2 interpolated the bands from 12390 irreducible k-points. The sums over the Fermi surface are at 300 K, without spin–orbit coupling. The plasma frequency is Drude's, unscreened. All electrons are taken to have one mean free path λ, which isn't calculated. Correlations that make electrons heavier are left out."], "values": {"plasma_frequency_eV": 7.15, "rms_fermi_velocity_1e5_m_per_s": 11.1, "resistivity_times_mean_free_path_1e-16_ohm_m2": 11.4, "lowest_plasma_frequency_eV": 7.04, "highest_plasma_frequency_eV": 7.2, "resistivity_times_mean_free_path_along_best_axis_1e-16_ohm_m2": 11.3, "resistivity_times_mean_free_path_along_worst_axis_1e-16_ohm_m2": 11.4}, "structure": {"cell": {"a": 9.578, "c": 4.608}, "sites": [["Mg", "8i", 0.3319, 0, 0], ["In", "2a", 0, 0, 0], ["In", "8h", 0.3304, 0.3304, 0]], "relaxed_in": "r²SCAN", "starting_structure": "a calculated one from the Alexandria database"}, "ground_state": {"method": "r²SCAN", "program": "dft", "energy_above_hull_meV_per_atom": 44, "magnetic_order": "none"}, "notes_on_the_results": {"notes": ["The plasma frequency is 7.20 eV in the ab plane and 7.04 along c, with a root mean square of 7.15. On their own k-mesh, these sums have 0.37 states per eV and atom at the Fermi level.", "The resistivity times λ is 11.3 × 10⁻¹⁶ Ω m² in the ab plane and 11.4 along c, with a harmonic mean of 11.4."]}, "run_times": {"this_property": ["r²SCAN single point with band energies (9 atoms, 192 k-points, bands at 46 k-points): 14 s on 4 vCPUs (AMD EPYC).", "r²SCAN single point with band energies, 17 runs (9 atoms, 192 k-points): from 8 s (bands at 110 k-points) to 91 s (bands at 2,478 k-points) on 16 vCPUs, summing to 7.5 min.", "BoltzTraP2, band interpolation and Boltzmann transport, 5 runs (9 atoms, 7 bands): from 11 s (46 irreducible k-points) to 26 s (1,595 irreducible k-points) on 4 vCPUs (AMD EPYC), summing to 79 s.", "BoltzTraP2, band interpolation and Boltzmann transport, 2 runs (9 atoms, 7 bands): 1.8 min (4,305 irreducible k-points) and 12 min (12,390 irreducible k-points) on 32 vCPUs.", "Together these used 9.7 vCPU-hours."]}}